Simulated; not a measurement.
{"formula": "Na3Mn2CrTe6", "space_group": "C2/m", "property": "relaxed structure and formation energy", "method": {"name": "r²SCAN+rVV10", "program": "dft"}, "notes": ["A learned potential took the relaxation's first steps, and DFT finished it. No distortion of lower symmetry was looked for, except any that an order of spins or orbitals brings, so the crystal may be unstable against one.", "The values with spin–orbit coupling rest on a further run, with no atom moved and the spins started along c. All the others leave it out.", "The hull is built from a list of measured and predicted phases of these elements, in the same method. Most of those were relaxed by a learned potential and then loosely by DFT, which in a few left the potential's cell as it was.", "In our tests the cohesive energies of 22 transition metals missed by 0.4 eV per atom on average, and a compound carries its elements' errors in proportion.", "The states at the Fermi level are averaged over about 0.1 eV.", "A label such as Na1 counts that element's sites, in the structure's order.", "Our list of phases has no other structure of this formula, so none was compared.", "r²SCAN+rVV10 can give a metal moments that are too large, or that the real one lacks, and can choose the wrong order."], "values": {"formation_energy_eV_per_atom": -0.716, "energy_above_hull_meV_per_atom": 25, "cohesive_energy_eV_per_atom": 3.14, "band_gap_eV": 0.0, "states_at_fermi_level_per_eV_per_atom": 0.34, "unenhanced_sommerfeld_coefficient_mJ_per_K2_per_mol_of_atoms": 0.81, "density_g_per_cm3": 5.23, "volume_Å3_per_atom": 26.38, "magnetic_order": "ferromagnetic", "kind_of_order_is_decided_in_this_method": true, "net_moment_μB_per_formula_unit": 11.0, "formation_energy_with_spin_orbit_eV_per_atom": -0.714, "band_gap_with_spin_orbit_eV": 0.0, "states_at_fermi_level_with_spin_orbit_per_eV_per_atom": 0.36, "dimensions_of_bonding": 3, "is_polar": false, "nearest_neighbours_Å": {"Cr–Te": 2.76, "Mn–Te": 2.82, "Na–Te": 3.17}, "neighbours": {"Na1": "6 Te (4 at 3.17 and 2 at 3.23 Å) [NaTe₆ octahedron, angles 78 to 102°]", "Na2": "6 Te (2 at 3.17, 2 at 3.19 and 2 at 3.20 Å) [NaTe₆ octahedron, angles 77 to 102°]", "Mn": "6 Te at 2.82 Å [MnTe₆ octahedron, angles 85 to 93°]", "Cr": "6 Te at 2.76 Å [CrTe₆ octahedron]", "Te1": "1 Cr at 2.76 Å, 2 Mn at 2.82 Å and 3 Na (2 at 3.19 and 1 at 3.23 Å)", "Te2": "1 Cr at 2.76 Å, 2 Mn at 2.82 Å and 3 Na (2 at 3.17 and 1 at 3.20 Å)"}, "lowest_mixture_of_other_formulas": [{"formula": "Na2MnTe2", "space_group": "Ibam", "share_of_atoms": 0.417, "formation_energy_eV_per_atom": -0.93, "structure_is_by_analogy": true}, {"formula": "NaCrTe2", "space_group": "P-3m1", "share_of_atoms": 0.333, "formation_energy_eV_per_atom": -0.754, "structure_is_from": "OQMD"}, {"formula": "MnTe2", "space_group": "P-3m1", "share_of_atoms": 0.25, "formation_energy_eV_per_atom": -0.41, "structure_is_by_analogy": true}], "energy_above_that_mixture_meV_per_atom": 25}, "structure": {"cell": {"a": 7.033, "b": 12.182, "c": 7.755, "beta": 107.62}, "sites": [["Na", "2a", 0, 0, 0], ["Na", "4g", 0, 0.3303, 0], ["Mn", "4h", 0, 0.1662, 0.5], ["Cr", "2d", 0, 0.5, 0.5], ["Te", "4i", 0.2431, 0, 0.7075], ["Te", "8j", 0.2321, 0.3368, 0.7072]], "relaxed_in": "r²SCAN+rVV10", "before_relaxation": {"source": "a calculated one from the Alexandria database", "space_group": "C2/m", "cell": {"a": 7.052, "b": 12.224, "c": 7.875, "beta": 107.47}, "sites": [["Na", "2a", 0, 0, 0], ["Na", "4g", 0, 0.3313, 0], ["Mn", "4h", 0, 0.1663, 0.5], ["Cr", "2d", 0, 0.5, 0.5], ["Te", "4i", 0.2395, 0, 0.7013], ["Te", "8j", 0.2312, 0.3359, 0.7017]]}}, "notes_on_the_results": {"notes": ["Through its 6 Te, each Na shares edges with 6 Na, 4 Mn and 2 Cr, and corners with 4 Mn and 2 Cr. Through its 6 Te, Mn shares edges with 6 Na, 3 Mn and 3 Cr, and corners with 6 Na. Through its 6 Te, Cr shares edges with 6 Na and 6 Mn, and corners with 6 Na.", "The formation energy is relative to bcc Na, antiferromagnetic δ-Mn (lower in r²SCAN+rVV10 than its usual form), antiferromagnetic bcc Cr and trigonal Te.", "The MnTe₂ in the mixture lies 5 meV per atom below a measured form, which is in space group Pa-3 (COD 1011352)."], "on_the_method": {"known_error": "On compounds with a large volume per atom in our tests, it missed measured formation enthalpies by 0.06 eV per atom and volumes by 1.7% on average. Its competing phases and elements may have used any of our builds. Put on one zero, their energies agreed within 0.13 meV per atom in nine of ten, but about one magnetic run in fifty ended in another state."}}, "run_times": {"relaxation_and_ground_state": ["The learned potential PET-OMat, first guess at the structure, which DFT may not use (12 atoms): 7 s on 4 vCPUs (Intel Xeon).", "r²SCAN+rVV10 single point (12 atoms, 30 k-points, spin-polarised): 25 s on 4 vCPUs (Intel Xeon).", "r²SCAN+rVV10 single point, 19 runs (spin-polarised): from 15 s (24 atoms, 80 k-points, light settings) to 3.5 min (48 atoms, 80 k-points) on 16 vCPUs (Intel Xeon), summing to 17 min.", "r²SCAN+rVV10 relaxation, 2 runs (spin-polarised): 27 s (12 atoms, 135 k-points, 5 steps) and 99 s (24 atoms, 160 k-points, 4 steps) on 16 vCPUs.", "r²SCAN+rVV10 single point with band energies, 2 runs (12 atoms, 320 k-points, spin-polarised): 34 s (bands at 28 k-points) and 90 s (bands at 227 k-points) on 16 vCPUs (Intel Xeon).", "r²SCAN+rVV10 single point with density of states (12 atoms, 4×4×4 k-mesh, 8×8×8 k-mesh for the density of states, spin-polarised): 47 s on 16 vCPUs (Intel Xeon).", "r²SCAN+rVV10+SOC single point with density of states (12 atoms, 4×4×4 k-mesh, 8×8×8 k-mesh for the density of states): 2.3 min on 16 vCPUs (Intel Xeon).", "Together these used 6.6 vCPU-hours."]}}